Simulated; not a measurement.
{"material": "amorphous C₄₀Si₃₆N₂₄ at 2.122 g/cm³", "nominal_atomic_percent": {"C": 40.0, "N": 24.0, "Si": 36.0}, "how_its_cells_were_made": "Learned potentials (NEPs) cooled 6 melts of about 100 atoms (starting temperature 3500 to 4000 K) at 8 to 33 K/ps, at the stated density. Of several coolings of each, the amorphous one of lowest energy was annealed by the learned potential PET-MAD. The amorphous ones were 6 from NEP89. VASP, in r²SCAN+rVV10 without spin, then relaxed each glass's atoms at 0 K. Springs hindered gas molecules from forming while it was hot. The density is an input. So fast a quench leaves far more dangling bonds than a real film has, and the composition may really crystallise or unmix.", "cell": "Number 3 of 6. One cell's values scatter about the glass's.", "atoms_in_the_cell": {"C": 40, "N": 24, "Si": 36}, "structure": {"method": "A learned potential's quench, last relaxed in r²SCAN+rVV10 by our DFT code.", "cubic_cell_side_angstrom": 11.267, "positions_angstrom": {"C": [[7.59, 5.65, 6.54], [10.41, 7.61, 8.79], [8.37, 1.83, 8.07], [7.74, 9.55, 10.88], [7.21, 10.15, 3.05], [2.45, 5.88, 10.17], [0.35, 0.23, 7.12], [4.6, 11.06, 3.22], [7.83, 9.09, 3.29], [3.84, 4.48, 7.4], [5.78, 1.85, 8.23], [10.49, 5.89, 0.05], [5.68, 4.55, 1.49], [10.54, 0.92, 7.37], [7.15, 1.88, 8.15], [0.66, 2.79, 4.59], [2.12, 7.4, 2.44], [6.45, 7.25, 10.95], [5.27, 0.02, 2.04], [11.17, 2.01, 3.93], [6.62, 10.89, 2.08], [3.45, 6.2, 11.01], [7.71, 4.39, 11.0], [1.35, 0.15, 10.56], [6.45, 5.78, 6.95], [1.69, 5.41, 6.17], [1.55, 5.6, 9.29], [6.77, 9.07, 7.38], [6.64, 8.7, 10.96], [10.87, 6.36, 1.14], [10.49, 1.2, 3.11], [8.48, 7.95, 3.46], [3.1, 1.63, 8.66], [9.74, 8.42, 9.61], [9.68, 1.9, 7.62], [10.22, 2.98, 0.4], [0.23, 2.88, 0.26], [1.35, 6.88, 6.4], [9.18, 9.22, 10.53], [1.5, 2.77, 0.17]], "N": [[0.39, 10.83, 10.84], [6.61, 1.55, 0.18], [4.24, 10.84, 4.33], [4.39, 10.56, 7.31], [2.24, 9.65, 5.94], [10.3, 4.54, 6.12], [3.03, 2.24, 2.99], [4.24, 7.62, 6.79], [8.06, 2.77, 2.25], [8.74, 5.14, 3.92], [7.89, 9.29, 7.19], [4.56, 8.5, 9.28], [4.89, 11.07, 10.21], [10.16, 4.5, 9.02], [9.89, 7.21, 5.68], [4.06, 5.33, 4.15], [1.0, 3.11, 7.64], [0.99, 5.36, 3.55], [9.17, 0.43, 0.74], [3.72, 1.8, 0.28], [3.78, 9.13, 0.61], [2.67, 1.22, 5.86], [10.76, 9.7, 1.88], [10.81, 9.71, 4.61]], "Si": [[9.47, 1.87, 1.69], [3.41, 10.93, 5.89], [2.7, 5.77, 3.0], [0.47, 4.58, 5.05], [6.95, 3.17, 0.84], [0.43, 6.87, 2.78], [0.46, 9.88, 6.11], [1.75, 1.54, 7.36], [4.81, 6.08, 7.64], [9.13, 5.66, 5.58], [3.02, 7.79, 1.0], [7.76, 6.35, 2.99], [2.91, 2.82, 1.45], [10.64, 10.65, 3.2], [3.88, 4.88, 1.14], [10.19, 8.04, 4.18], [4.94, 8.95, 7.69], [4.92, 9.43, 10.69], [4.42, 2.92, 8.15], [7.0, 5.79, 0.65], [3.28, 4.55, 5.52], [4.98, 6.89, 9.87], [7.72, 3.67, 3.72], [10.16, 10.29, 0.45], [10.97, 5.98, 9.51], [9.4, 4.25, 10.61], [11.05, 7.74, 6.92], [5.65, 5.07, 3.33], [10.54, 3.58, 7.56], [7.55, 0.04, 0.45], [2.51, 1.67, 10.38], [4.63, 0.47, 8.63], [5.06, 0.85, 0.35], [2.64, 8.02, 6.31], [2.54, 2.47, 4.55], [1.98, 4.58, 7.77]]}}, "density": {"method": "It's an input.", "g_per_cm3": 2.12}, "pressure": {"method": "The static pressure at that density, in r²SCAN+rVV10 by our DFT code.", "known_error": "It was within 1.5 GPa of VASP's in 19 films. It depends on the quench, and isn't a prediction of a deposited film's stress.", "gpa": -2.7}, "thermal_conductivity": {"method": "Calculated by the harmonic theory of Allen and Feldman, in r²SCAN+rVV10 without spin, by our plane-wave PAW DFT code. That relaxed the cell's atoms again at its volume, to 0.003 eV/Å, and found its force constants by perturbation theory, at 500 eV and the k-point (¼, ¼, ¼). They were interpolated to 4×4×4 wavevectors. The long-ranged forces of the Born charges are left out in this cell, where the filled and empty levels at that k-point, which may be a defect's, lie within 0.5 eV, and the levels there are smeared by 0.05 eV. A mode's diffusivity sums its couplings to the others by the heat flux, and we gave that sum's delta function a Gaussian's standard deviation of 1.6 meV, which is four spacings of the lower half of the modes. The modes have Bose–Einstein statistics, and the structure is frozen at every temperature. Anharmonicity, the long free paths of sound waves, any electrons' heat and a film's interfaces are left out.", "known_error": "It failed its check, and can read far too low. For 17 films of silicon nitride, silicon and carbon at room temperature, it gave a median 0.7 of the measured value, and 0.4 to 1.0 for eight in ten. It told them apart no better than one constant does. Hydrogenated silicon came out at a third of the measured value, and a bulk diamond-like carbon at under a tenth. Three carbon films read 0.8 to 1.5 at room temperature, and 0.4 to 0.9 at 100 K.", "cautions": ["Some of these results are doubtful; see the notes after them."], "at_300_k_w_per_m_k": 0.933, "along_x_y_and_z_at_300_k_w_per_m_k": [1.04, 0.932, 0.823], "by_temperature_w_per_m_k": {"100 K": 0.408, "150 K": 0.618, "200 K": 0.765, "250 K": 0.864, "300 K": 0.933, "400 K": 1.02, "500 K": 1.06, "600 K": 1.09}, "notes_on_the_results": {"cautions": ["In this cell, halving or doubling the Gaussian changes the value at 100 K by 12%."]}}, "notes_on_the_results": {"remarks": ["The cells that count have small voids, as 3% of their volume lies over 2.5 Å from any atom."]}, "run_times": ["r²SCAN+rVV10 relaxation, perturbation theory and Allen–Feldman sums in our DFT code (100 atoms): 528 s on 16 vCPUs (AMD EPYC)."]}